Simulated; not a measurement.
{"formula": "BaAgMnSe3", "space_group": "P2_1/m", "property": "plasma frequency and Fermi velocity", "method": {"name": "r²SCAN", "program": "The DFT code and BoltzTraP2 26.3.1", "known_error": "In our tests on 28 metals, its plasma frequencies missed the measured ones by 13% in the median and were mostly too high, most of all in the magnets Fe and FeSn, at 1.7 and 2.6 times the measured."}, "notes": ["BoltzTraP2 interpolated the bands from 3894 irreducible k-points. The sums over the Fermi surface are at 300 K, without spin–orbit coupling. The plasma frequency is Drude's, unscreened. All electrons are taken to have one mean free path λ, which isn't calculated. Correlations that make electrons heavier are left out.", "These are the figures of the magnetic order that is given, and can change much with that order.", "The remaining notes are on the crystal's structure and ground state.", "Without a U, r²SCAN can turn an insulating sulfide or selenide with moments into a metal, as r²SCAN did GaV₄S₈ in our tests, though most such metals had no gap in HSE06 either.", "r²SCAN can give a metal moments that are too large, or that the real one lacks, and can choose the wrong order."], "caution": "Some of these results are doubtful; see the notes after them.", "structure": {"cell": {"a": 8.06, "b": 4.183, "c": 9.393, "beta": 109.32}, "sites": [["Ag", "2e", 0.0879, 0.25, 0.0955], ["Ba", "2e", 0.2269, 0.25, 0.7607], ["Mn", "2e", 0.6792, 0.25, 0.6516], ["Se", "2e", 0.1094, 0.25, 0.3788], ["Se", "2e", 0.5452, 0.25, 0.3701], ["Se", "2e", 0.7186, 0.25, 0.9397]], "relaxed_in": "r²SCAN", "starting_structure": "a calculated one from the Open Quantum Materials Database"}, "values": {"plasma_frequency_eV": 0.68, "rms_fermi_velocity_1e5_m_per_s": 1.44, "resistivity_times_mean_free_path_1e-16_ohm_m2": 172, "lowest_plasma_frequency_eV": 0.4, "highest_plasma_frequency_eV": 0.94, "resistivity_times_mean_free_path_along_best_axis_1e-16_ohm_m2": 100, "resistivity_times_mean_free_path_along_worst_axis_1e-16_ohm_m2": 351, "spin_polarisation_of_current_percent": 95}, "ground_state": {"method": "r²SCAN", "program": "dft", "energy_above_hull_meV_per_atom": 75, "magnetic_order": "ferromagnetic"}, "notes_on_the_results": {"notes": ["The plasma frequency is 0.94 eV along b, 0.59 at 11° from a and 0.40 at 11° from the normal to the ab plane, with a root mean square of 0.68.", "The resistivity times λ is 100 × 10⁻¹⁶ Ω m² along b, 216 at 19° from a and 351 at 19° from the normal to the ab plane, with a harmonic mean of 172.", "The mean plasma frequency is 0.67 eV for the majority spin and 0.10 eV for the minority spin, which add in squares. In these sums the two spins have 0.21 and 0.00 states per eV and atom. With one relaxation time, the current's spin polarisation is 95%, in favour of the majority spin.", "In this method it has few carriers, whose number rests on a slight overlap of the bands, so these figures are only rough."]}, "run_times": {"this_property": ["r²SCAN single point with band energies, 18 runs (12 atoms, 336 k-points, spin-polarised): from 52 s (bands at 72 k-points) to 92 s (bands at 486 k-points) on 16 vCPUs (AMD EPYC), summing to 22 min.", "BoltzTraP2, band interpolation and Boltzmann transport, 4 runs (12 atoms, 9 bands): from 3 s (72 irreducible k-points) to 11 s (1,416 irreducible k-points) on 4 vCPUs (AMD EPYC), summing to 21 s.", "BoltzTraP2, band interpolation and Boltzmann transport (12 atoms, 9 bands, 3,894 irreducible k-points): 33 s on 32 vCPUs (AMD EPYC).", "Together these used 6.1 vCPU-hours."]}}